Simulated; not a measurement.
{"formula": "Ga4SiO8", "space_group": "C2/m", "property": "point defect", "of": {"defect": "Sn on Ga's site", "site": ["Ga", "4i", 0.2435, 0, 0.6434]}, "method": {"name": "r²SCAN supercell at one k-point, searched from several starting structures in PBEsol, corrected for its size, and set against HSE06's band edges", "program": "VASP 6.6.1, with our DFT code for the band edges and the permittivity, and pydefect 0.10.1 for the correction"}, "notes": ["Charges from +1 to −1 were calculated, in a supercell of 78 atoms whose images lie 9.6 Å apart. There, at one mean-value k-point, away from Γ, VASP relaxed twelve defect structures with PBEsol, and then, with r²SCAN, the best at each charge that the defect held. A relaxation stops, often at its first step in the second functional, once it is predicted to gain under 4 meV more in the first or 8 meV in the second, and that gain is counted. One that runs out of steps may have up to 50 meV left. The size correction (after Kumagai and Oba) uses a static permittivity of 8.8 to 12.5 by axis. Of two sites it is on the one that is lowest at a charge of +1, by 0.73 eV in PBEsol. Its other charges were started only there, and on another site its levels may differ.", "The remaining notes are on the crystal's structure and ground state.", "The gap in r²SCAN is typically 20 to 30% too narrow, by our tests."], "caution": "Some of these results are doubtful; see the notes after them.", "structure": {"cell": {"a": 12.291, "b": 2.942, "c": 9.311, "beta": 126.2}, "sites": [["Ga", "4i", 0.2435, 0, 0.6434], ["Ga", "4i", 0.461, 0, 0.2774], ["Si", "2a", 0, 0, 0], ["O", "4i", 0.1156, 0, 0.7031], ["O", "4i", 0.1523, 0, 0.2066], ["O", "4i", 0.3544, 0, 0.5367], ["O", "4i", 0.4447, 0, 0.0681]], "relaxed_in": "r²SCAN", "starting_structure": "a calculated one from the Alexandria database"}, "values": {"host_band_gap_eV": 4.59, "stable_charges": [1, 0], "further_charges_may_be_stable": true, "transition_levels": [{"charges": "+1/0", "above_valence_band_eV": null, "below_conduction_band_eV": null}], "formation_energy_with_fermi_level_at_valence_band_top_eV": {"+1": -2.38, "0": null, "-1": 7.01}, "formation_energy_with_fermi_level_in_mid_gap_eV": -0.08, "growth_for_these_energies": {"favours_the_defect": "most", "chemical_potentials_from_elements_at_0_K_eV": {"Sn": 0.0, "Ga": -1.01}, "in_equilibrium_with": ["the phases into which the crystal would decompose, in its place", "elemental Sn", "solid Ga₂O₃ from the Materials Project", "solid SnO₂ from the Materials Project"]}, "unpaired_electrons": {"+1": 0, "0": 1}}, "ground_state": {"method": "r²SCAN", "program": "our DFT code", "energy_above_hull_meV_per_atom": 65, "magnetic_order": "none"}, "notes_on_the_results": {"notes": ["Aligned by the mean electrostatic potential, HSE06's valence-band top lies 0.88 eV below r²SCAN's, and its conduction-band bottom 0.33 eV above r²SCAN's, whose gap is 3.38 eV with the supercell's settings. Unless it is said below, a deep level stays put while those edges move, so its depth changes by that edge's shift.", "It isn't known whether the defect can turn negative.", "At a charge of +1, it has 6 O at 2.00 to 2.13 Å, where Ga had 6 O at 1.91 to 2.11 Å. At a charge of 0 the defect has the localised electron. 34% of its orbital is on one Sn, with 29% in all on three O nearby. The Sn's 6 bonds to O, of 2.00 to 2.13 Å, lengthen by between 0.05 and 0.14 Å.", "At a charge of −1 it or the atoms near it can rearrange, but the best such structure that was found misses being stable by 0.27 eV where it comes nearest: it has 5 O at 2.08 to 2.32 Å, where Ga had 6 O at 1.91 to 2.11 Å (of which 1 O is now 2.58 Å away), and lies 0.5 Å off the site, and one O atom has moved 1.1 Å off its site.", "These energies put the crystal 65 meV per atom above its competing phases of other formulas, so it is taken as level with them, which narrows the chemical potentials' range or fixes them.", "At a charge of −1 the extra electrons spread widely from each of the search's usual starting structures that settled in PBEsol, whose conduction band lies too low. So four distorted starting structures were relaxed again at a k-point where that band lies 0.96 eV higher. The lowest structure that kept those electrons localised was relaxed in r²SCAN at the usual k-point, and kept them there too.", "These further numbers aren't settled. The distortion that traps the electron costs 1.32 eV, so that its light would peak at 3.21 eV.", "At a charge of 0 the electron is loosely trapped. In our tests such ones came out up to 1.1 eV deeper than in HSE06, so that charge's energy and levels aren't settled.", "These numbers aren't settled, and are only for information. With the Fermi level at the valence-band top, the formation energy came out at 2.15 eV at a charge of 0. A localised carrier's energy is from an orbital of the distorted cell without it, and moves with its band edge from r²SCAN to HSE06. Counted from the valence-band top, the runs put the level (+1/0) at 4.53 eV.", "O₂ is taken as no richer than at 1000 K and 1 bar, and all else is at 0 K. With the Fermi level less than 2.38 eV above the valence-band top its energy is below zero, so it would form until it had pushed the Fermi level back. No growth is in equilibrium with so unstable a crystal. Its own atoms' chemical potentials are on average 0.07 eV higher than those that are used, and one element's may be many times that, which would shift the formation energies, but not the levels.", "Only the nearest neighbours are listed, so longer bonds may be left out. HSE06 often makes so wide a gap too narrow, by a few tenths of an eV or, in the widest, by over 2 eV, so levels may lie further from one edge or both than is given, and one just inside the true gap may be missed. The edges' error also passes into the formation energies of charged states, and of those with a shallow or localised carrier."], "on_the_method": {"known_error": "Twenty donors' levels were 0.15 eV from measured ones on average, but the seven deeper than 0.1 eV were 0.4 off and the worst 1.4; formation energies were 0.5 eV off for Schottky and Frenkel pairs, nearly all in halides, and a like calculation of neutral oxygen vacancies was 0.8 eV off."}}, "run_times": {"this_property": ["Our DFT code, r²SCAN single point (13 atoms, 81 k-points): 6 s on 4 vCPUs (AMD EPYC).", "Our DFT code, HSE06 single point with band energies (13 atoms, 48 k-points, bands at 1 k-point): 34 s on 16 vCPUs (AMD EPYC).", "Our DFT code, r²SCAN single point with band energies (13 atoms, 144 k-points, bands at 4 k-points): 9 s on 4 vCPUs (AMD EPYC).", "Our DFT code, r²SCAN DFPT Γ-point phonons, permittivity and Born charges with their ground state (13 atoms, 81 k-points, further k-points of its own for the field's response): 24 s on 16 vCPUs (AMD EPYC).", "pydefect, finite-size charge corrections, 15 runs: 2 to 4 s each on 4 vCPUs (AMD EPYC), summing to 35 s.", "Its runs, timed or not, include those on the perfect crystal, and any on an element, but not those behind its hull of competing phases."]}}